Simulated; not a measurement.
{"formula": "Li2AgAsO4", "space_group": "I-42m", "property": "relaxed structure and formation energy", "method": {"name": "r²SCAN", "program": "dft", "known_error": "On oxides and halides in our tests, it missed measured formation enthalpies by 0.07 eV per atom and volumes by 1% on average. Its competing phases and elements may have used any of our builds. Put on one zero, their energies agreed within 0.13 meV per atom in nine of ten, but about one magnetic run in fifty ended in another state."}, "notes": ["A learned potential took the relaxation's first steps, and DFT finished it. No distortion of lower symmetry was looked for, except any that an order of spins or orbitals brings, so the crystal may be unstable against one.", "The hull is built from a list of measured and predicted phases of these elements, in the same method. Most of those were relaxed by a learned potential and then loosely by DFT, which in a few left the potential's cell as it was.", "In our tests the cohesive energies of 22 transition metals missed by 0.4 eV per atom on average, and a compound carries its elements' errors in proportion.", "The formation energy is relative to bcc Li, fcc Ag, black As (not its usual form) and O₂ molecules.", "Our list of phases has no other structure of this formula, so none was compared.", "r²SCAN puts Cu's and Ag's filled d levels too high, so such a compound's gap is typically 0.8 to 1.5 eV too narrow, and can close."], "structure": {"cell": {"a": 4.942, "c": 7.62}, "sites": [["Li", "4d", 0, 0.5, 0.25], ["Ag", "2a", 0, 0, 0], ["As", "2b", 0, 0, 0.5], ["O", "8i", 0.1956, 0.1956, 0.368]], "relaxed_in": "r²SCAN", "before_relaxation": {"source": "a calculated one from the Alexandria database", "space_group": "I-42m", "cell": {"a": 4.974, "c": 8.011}, "sites": [["Li", "4d", 0, 0.5, 0.25], ["Ag", "2a", 0, 0, 0], ["As", "2b", 0, 0, 0.5], ["O", "8i", 0.1971, 0.1971, 0.3706]]}}, "values": {"formation_energy_eV_per_atom": -1.621, "energy_above_hull_meV_per_atom": 22, "cohesive_energy_eV_per_atom": 4.15, "band_gap_eV": 1.92, "gap_is_direct": false, "least_direct_gap_eV": 2.75, "density_g_per_cm3": 4.65, "volume_Å3_per_atom": 11.63, "magnetic_order": "none", "dimensions_of_bonding": 3, "is_polar": false, "nearest_neighbours_Å": {"As–O": 1.7, "Li–O": 2.0, "Ag–O": 2.35}, "neighbours": {"Li": "4 O at 2.00 Å [LiO₄ tetrahedron, angles 102 to 127°]", "Ag": "4 O at 2.35 Å [AgO₄, with angles of 101 and 129°]", "As": "4 O at 1.70 Å [AsO₄ tetrahedron]", "O": "1 As at 1.70 Å, 2 Li at 2.00 Å and 1 Ag at 2.35 Å"}, "shortest_distances_of_other_pairs_Å": {"Li–Ag": 3.12, "Li–Li": 3.49}, "lowest_mixture_of_other_formulas": [{"formula": "Li3AsO4", "space_group": "Pmn2_1", "share_of_atoms": 0.667, "formation_energy_eV_per_atom": -2.087, "structure_is_from": "the Materials Project"}, {"formula": "Ag3AsO4", "space_group": "C2/c", "share_of_atoms": 0.333, "formation_energy_eV_per_atom": -0.757, "structure_is_by_analogy": true}], "energy_above_that_mixture_meV_per_atom": 22}, "notes_on_the_results": {"notes": ["Through its 4 O, Li shares corners with 4 Li (Li–O–Li 122°), 4 Ag and 4 As. Through its 4 O, Ag shares corners with 8 Li and 4 As. Through its 4 O, As shares corners with 8 Li and 4 Ag.", "No moments survive from a start with parallel spins.", "The band gap is indirect, from a point near k = (0.62, 0, 0) to Γ. The least direct gap lies at Γ. Here k is in the reciprocal axes of the conventional cell."]}, "run_times": {"relaxation_and_ground_state": ["The learned potential PET-MAD, first guess at the structure, which DFT may not use (8 atoms): 16 s on 4 vCPUs (AMD EPYC).", "r²SCAN single point, 2 runs (8 atoms): 14 s (432 k-points) and 19 s (5×5×5 k-mesh, spin-polarised) on 4 vCPUs (Intel Xeon).", "r²SCAN relaxation (8 atoms, 5×5×5 k-mesh, 6 steps): 16 s on 4 vCPUs (Intel Xeon).", "r²SCAN single point with band energies, 2 runs (8 atoms, 5×5×5 k-mesh): 8 s (bands at 24 k-points) and 12 s (bands at 71 k-points) on 4 vCPUs (Intel Xeon).", "Together these used 5.7 vCPU-minutes."]}}